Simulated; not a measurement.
{"what": "The passage of one Ta atom through monolayer h-BN with no defect, at 2% biaxial tension.", "series": ["Metals through monolayer h-BN with no defect, at 2% biaxial tension (the metal changes)", "Ta through monolayer h-BN with no defect, under biaxial tension (the strain changes)"], "method": "Plane-wave PAW DFT in our DFT code, with a smooth cutoff about 510 eV, Gaussian smearing of 0.01 eV, a dipole correction and a search for lower electronic states at each minimum and top. Structures, and every value that names no other method, are from r²SCAN+rVV10 on Γ alone, at its own lattice constant. The values of HSE06+rVV10, rev-vdW-DF2, RPBE are single points at those structures, and not their own minima or saddles. HSE06's rVV10 has our DFT code's own fitted damping. RPBE has no dispersion. The periodic cell is neutral, with one guest, and the sheet free-standing, with no substrate, metal film or field. Energies are static, with no zero-point or thermal terms, and with collinear spin and no spin–orbit coupling.", "search": "The learned potential PET-MAD-S 1.6 proposed the structures: it dropped the atom on up to ten spots of each face (or of one, where they're alike) and put it at 16 random places in the sheet, all within 2.3 Å of the cell's middle, and relaxed 3 ways through, of which 1 had its minima relaxed in DFT. The minima and tops given here were then relaxed in r²SCAN+rVV10, with every atom free and the cell fixed, the tops by a climbing elastic band. The atom was also dropped on any of the usual sites that those lacked in r²SCAN+rVV10 itself. The path is the lowest over all those hops, which may be joined through copies by symmetry. Hops that looked far lower than the highest weren't climbed. No path was tried on which the atom stays behind in place of one of the sheet's, so a lower route may exist.", "lab_check": "The barriers are unchecked, as we found no measured one for a metal's passage through a known opening. Against related measurements, mostly on supported sheets or bulk crystals, r²SCAN+rVV10 missed two of our marks. Taking a top under the free atom's energy plus 0.3 eV as passable, it gave 4 of 5 reported outcomes (3 of them inferred with DFT's help), but not the only one that was blocked, Au at bilayer silica. For K on graphene it gave a binding 46% (0.46 eV) stronger, and a height just over 7% lower, than those on graphite, against marks of 25% and 7%. It met our marks on 6 bond lengths in graphene's holes (1.2% off on average; 4 are EXAFS fits of N-doped carbon powders) and on adatoms' sites and magnetism (5 of 6 right, but not Co's site).", "known_errors": "The search can miss a lower path or minimum. A second one, with other random starts and twice the effort, moved 5 of 58 random cases' barriers by over 0.1 eV: one down by 0.4 eV (53%), and four up by 8 to 14%. Another learned potential led DFT to a barrier over 0.1 eV lower in 2 of 27 (by 4 to 5%), and to such a deeper minimum in 1 of 28 (by 7% of its binding). Cells about twice as large moved 10 barriers by 0.05 eV on average (1.5% of their mean, but 45% of the smallest), and their binding energies by up to 7%, though the cases that depend most on the k-mesh weren't among them. In 4 cases VASP, on the same structures, differed by up to 0.02 eV in the barrier (at most 8%) and up to 0.13 eV in the binding energy (29% of that one).", "definitions": "A minimum counts if the guest has pulled none of the sheet's atoms from its place, or else only where no other was found. A landing is the lowest such one that an atom dropped from that side relaxed into, which can lie within the sheet, or at which the proposed paths stopped at over 0.5 Å from the middle on that side, if the way from there has the same top. A barrier is the path's top over that landing, so it leaves out the energy to get away again afterwards. The binding energy is the free atom's and the empty sheet's, less that of the deepest minimum that counts, which needn't lie on the path. A height is over the sheet's middle plane, as that lies about the atom. The solid metal is bcc Ta.", "empty_sheet": {"cell": "B36N36", "unstrained_lattice_constant_A": 2.499, "faces_are_alike": true, "widest_straight_channel_radius_to_the_nuclei_A": 1.47, "buckling_A": 0.0, "cell_moment_muB": {"r²SCAN+rVV10": 0.0, "HSE06+rVV10": 0.0, "rev-vdW-DF2": 0.0, "RPBE": 0.0}, "highest_filled_and_lowest_empty_level_from_the_upper_vacuum_eV": {"r²SCAN+rVV10": [-6.12, -0.92], "HSE06+rVV10": [-6.66, -1.05]}}, "free_atom_moment_muB": {"r²SCAN+rVV10": 3.0, "HSE06+rVV10": 3.0, "rev-vdW-DF2": 3.0, "RPBE": 3.0}, "outcome": "In r²SCAN+rVV10 the cell's moment is 3 μB at the upper landing and 1 at the top, so the barrier assumes that the spin changes freely on the way.", "energies": {"barrier_from_above_eV": {"r²SCAN+rVV10": 3.66, "HSE06+rVV10": 3.8, "rev-vdW-DF2": 3.43, "RPBE": 3.41}, "binding_energy_eV": {"r²SCAN+rVV10": 0.91, "HSE06+rVV10": 0.82, "rev-vdW-DF2": 0.8, "RPBE": 0.15}, "top_over_the_free_atom_eV": {"r²SCAN+rVV10": 2.75, "HSE06+rVV10": 2.99, "rev-vdW-DF2": 2.63, "RPBE": 3.26}, "deepest_minimum_over_the_solid_metal_eV": {"r²SCAN+rVV10": 7.39}, "top_over_the_solid_metal_eV": {"r²SCAN+rVV10": 11.05}}, "agreement": {"barrier_from_above": "The 4 functionals span 0.39 eV (11% of r²SCAN+rVV10's value), and agree on the sign.", "binding_energy": "The 4 functionals span 0.76 eV (84% of r²SCAN+rVV10's value), and agree on the sign.", "top_over_the_free_atom": "The 4 functionals span 0.63 eV (23% of r²SCAN+rVV10's value), and agree on the sign."}, "rates": {"about": "log₁₀ of the passages a second of an atom at the upper landing, by Arrhenius's law with an assumed, and not calculated, attempt frequency of 10¹³ per second. It leaves out getting away on the far side, and the atom's leaving by easier ways.", "at_100_C": {"r²SCAN+rVV10": -36.4, "HSE06+rVV10": -38.3, "rev-vdW-DF2": -33.3, "RPBE": -33.1, "spread_in_decades": 5.3}, "at_400_C": {"r²SCAN+rVV10": -14.4, "HSE06+rVV10": -15.5, "rev-vdW-DF2": -12.7, "RPBE": -12.5, "spread_in_decades": 2.9}}, "landing_from_above": {"height_A": 1.9, "nearest_neighbours_A": {"B": [2.23, 2.49, 2.49], "N": [2.4, 2.4, 2.43]}, "guest_hirshfeld_moment_muB": 2.52, "guest_bader_charge_e": 0.53, "largest_move_of_a_sheet_atom_A": 0.24, "cell_moment_muB": {"r²SCAN+rVV10": 3.0, "HSE06+rVV10": 3.0, "rev-vdW-DF2": 3.0, "RPBE": 3.0}, "highest_filled_and_lowest_empty_level_from_the_upper_vacuum_eV": {"r²SCAN+rVV10": [-4.02, -2.6], "HSE06+rVV10": [-4.35, -2.46]}}, "top_of_the_path": {"height_A": 0.81, "nearest_neighbours_A": {"N": [1.96, 2.14, 2.46], "B": [2.04, 2.19, 2.43]}, "guest_hirshfeld_moment_muB": 0.9, "guest_bader_charge_e": 1.54, "sheet_bonds_opened": ["B–N from 1.47 to 3.35 Å", "B–N from 1.47 to 2.99 Å"], "largest_move_of_a_sheet_atom_A": 2.14, "cell_moment_muB": {"r²SCAN+rVV10": 1.0, "HSE06+rVV10": 1.0, "rev-vdW-DF2": 1.0, "RPBE": 1.0}, "highest_filled_and_lowest_empty_level_from_the_upper_vacuum_eV": {"r²SCAN+rVV10": [-4.36, -3.27], "HSE06+rVV10": [-4.85, -2.97]}, "energy_of_bending_the_sheet_alone_eV": 12.22}, "path": {"about": "From above to below, in r²SCAN+rVV10. Energies count from the landing from above, and the images' include the smearing's entropy.", "steps": [{"minimum_eV": 0.0, "height_A": 1.9, "nearest_neighbours_A": {"B": [2.23, 2.49, 2.49], "N": [2.4, 2.4, 2.43]}}, {"hop": "climbed", "top_eV": 2.47, "images_height_A": [1.9, 1.93, 1.89, 1.55, 1.34], "images_eV": [0.0, 0.05, 0.98, 2.47, 2.18], "images_cell_moment_muB": [3.0, 3.0, 3.0, 1.0, 1.0]}, {"minimum_eV": 2.18, "height_A": 1.34, "nearest_neighbours_A": {"N": [2.01, 2.04, 2.51], "B": [2.04, 2.14, 2.54]}}, {"hop": "climbed", "top_eV": 3.66, "images_height_A": [1.34, 0.81, 0.13, -0.3, -1.01, -1.32], "images_eV": [2.18, 3.66, 3.37, 1.47, 2.11, 2.92], "images_cell_moment_muB": [1.0, 1.0, 1.0, 1.0, 1.0, 3.0], "its_dips_relaxed": [{"minimum_eV": 1.45, "height_A": -0.21, "nearest_neighbours_A": {"N": [1.95, 1.96, 2.17], "B": [2.17, 2.33, 2.54]}}]}, {"minimum_eV": 2.92, "height_A": -1.32, "nearest_neighbours_A": {"N": [1.95, 2.18, 2.27], "B": [2.23, 2.34, 2.63]}}, {"hop": "climbed", "top_eV": 2.95, "images_height_A": [-1.32, -1.45, -1.79, -2.03, -2.07, -1.9], "images_eV": [2.92, 2.95, 1.96, 0.44, 0.47, 0.0], "images_cell_moment_muB": [3.0, 3.0, 3.0, 3.0, 3.0, 3.0]}, {"minimum_eV": 0.0, "height_A": -1.9, "nearest_neighbours_A": {"B": [2.23, 2.49, 2.49], "N": [2.4, 2.4, 2.43]}}]}, "structures": {"about": "Cartesian positions in Å, from r²SCAN+rVV10, of the guest and of 24 of the sheet's atoms about its way.", "cell": [[15.296, 0.0, 0.0], [-7.648, 13.247, 0.0], [0.0, 0.0, 14.0]], "empty": ["B 0.00 1.47 0.00", "N 1.27 0.74 0.00", "B -1.27 3.68 0.00", "N 0.00 2.94 0.00", "B 2.55 -2.94 0.00", "B 1.27 -0.74 0.00", "N 2.55 -1.47 0.00", "B 2.55 1.47 0.00", "N 3.82 0.74 0.00", "B 1.27 3.68 0.00", "N 2.55 2.94 0.00", "B 3.82 -0.74 0.00", "N -3.82 0.74 0.00", "B -2.55 -2.94 0.00", "N -1.27 -3.68 0.00", "B -3.82 -0.74 0.00", "N -2.55 -1.47 0.00", "B -2.55 1.47 0.00", "N -1.27 0.74 0.00", "N -2.55 2.94 0.00", "B 0.00 -2.94 0.00", "N 1.27 -3.68 0.00", "B -1.27 -0.74 0.00", "N 0.00 -1.47 0.00"], "landing_from_above": ["Ta 0.00 0.05 1.92", "B 0.00 1.52 0.24", "N 1.29 0.72 0.01", "B -1.27 3.69 0.02", "N 0.00 2.99 0.04", "B 2.56 -2.95 -0.02", "B 1.31 -0.74 -0.04", "N 2.57 -1.49 -0.05", "B 2.57 1.48 0.02", "N 3.83 0.73 -0.01", "B 1.27 3.69 0.02", "N 2.55 2.94 0.03", "B 3.84 -0.74 -0.03", "N -3.83 0.73 -0.01", "B -2.56 -2.95 -0.02", "N -1.28 -3.68 0.01", "B -3.84 -0.74 -0.03", "N -2.57 -1.49 -0.05", "B -2.57 1.48 0.02", "N -1.29 0.72 0.01", "N -2.55 2.94 0.03", "B 0.00 -2.96 0.03", "N 1.28 -3.68 0.01", "B -1.31 -0.74 -0.04", "N 0.00 -1.47 0.03"], "top_of_the_path": ["Ta 0.02 0.53 1.22", "B -0.60 2.37 1.85", "N 1.41 0.58 -0.16", "B -1.34 3.77 0.14", "N -0.10 3.13 0.66", "B 2.60 -3.02 -0.23", "B 1.40 -0.86 -0.23", "N 2.64 -1.57 -0.28", "B 2.59 1.42 -0.06", "N 3.87 0.69 -0.14", "B 1.25 3.69 0.30", "N 2.51 2.90 0.13", "B 3.88 -0.78 -0.21", "N -3.81 0.75 0.28", "B -2.54 -3.00 -0.06", "N -1.25 -3.74 -0.10", "B -3.79 -0.72 0.15", "N -2.53 -1.53 0.03", "B -2.69 1.69 0.67", "N -1.77 1.57 1.76", "N -2.59 3.02 0.03", "B 0.04 -3.05 -0.12", "N 1.31 -3.75 -0.19", "B -1.25 -0.91 0.16", "N 0.06 -1.58 -0.06"]}, "run_times": ["relaxation with r²SCAN+rVV10 in our DFT code (2 atoms): 4 s on 8 vCPUs (AMD EPYC).", "starting structures, relaxed by the learned potential PET-MAD-S 1.6 (72 atoms): 57 s on 4 vCPUs (AMD EPYC).", "r²SCAN+rVV10 relaxations in our DFT code, with searches for lower electronic states, 10 runs (72 to 73 atoms): 24 to 967 s each on 16 vCPUs (AMD EPYC, AMD EPYC 9755, Intel Xeon).", "a search for resting places and paths, by the learned potential PET-MAD-S 1.6 (73 atoms): 580 s on 8 vCPUs (AMD EPYC).", "r²SCAN+rVV10 climbing elastic band in our DFT code, with a search for lower electronic states at its top, 4 runs (73 atoms): 546 to 1,634 s each on 16 vCPUs (AMD EPYC, AMD EPYC 9755, Intel Xeon).", "single points in our DFT code, with searches for lower electronic states, by r²SCAN+rVV10, rev-vdW-DF2, RPBE, 4 runs (1 to 73 atoms): 75 to 324 s each on 16 vCPUs (AMD EPYC, AMD EPYC 9755).", "HSE06+rVV10 single point in our DFT code, started from r²SCAN+rVV10's, with searches for lower electronic states, 2 runs (73 atoms): 20 to 39 s each on one H100.", "single points in our DFT code, with searches for lower electronic states, by r²SCAN+rVV10 (72 atoms): 84 s on 16 vCPUs (AMD EPYC 9755).", "HSE06+rVV10 single point in our DFT code, started from r²SCAN+rVV10's, with searches for lower electronic states, 2 runs (1 to 72 atoms): 16 to 21 s each on one H200.", "r²SCAN+rVV10 relaxation of the solid metal in our DFT code (1 atoms): 22 s on 8 vCPUs (AMD EPYC)."]}